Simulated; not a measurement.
{"formula": "Ba3V2O8", "space_group": "R-3m", "property": "point defect", "of": {"defect": "La on Ba's site", "site": ["Ba", "6c", 0, 0, 0.2051]}, "method": {"name": "HSE06 supercell at one k-point, with the atoms held where r²SCAN left them after a search in PBEsol, and corrected for its size", "program": "VASP 6.6.1, with our DFT code for the band gap and the permittivities, and pydefect 0.10.1 for the correction", "known_error": "Twenty donors' levels were 0.13 eV from measured ones on average, but the eight deeper than 0.1 eV were 0.3 off and the worst 1.2."}, "notes": ["Charges from +1 to −1 were calculated, in a supercell of 52 atoms whose images lie 9.8 Å apart. There, at one mean-value k-point, away from Γ, VASP relaxed eleven defect structures with PBEsol, and then, with r²SCAN, the best at each charge that the defect held. A relaxation stops, often at its first step in the second functional, once it is predicted to gain under 4 meV more in the first or 8 meV in the second, and that gain is counted. One that runs out of steps may have up to 50 meV left. The size correction (after Kumagai and Oba) uses a static permittivity of 10 to 24 by axis. Of two sites it is on the one that is lowest at a charge of +1, by 0.11 eV in PBEsol. Its other charges were started only there, and on another site its levels may differ.", "Where La has a partly filled d or f shell, its levels are less sure, since its structures and spins are r²SCAN's, and a hybrid too can misplace such a shell.", "Only the nearest neighbours are listed, so longer bonds may be left out.", "In such a compound of V, HSE06's gap may be too wide as well as too narrow, and the levels' depths err with it.", "The remaining notes are on the crystal's structure and ground state.", "In our tests on thirteen oxides of pentavalent V, the gap in r²SCAN was from 13% narrower than the measured one to 30% wider, and more often wider."], "structure": {"cell": {"a": 5.79, "c": 21.344}, "sites": [["Ba", "3a", 0, 0, 0], ["Ba", "6c", 0, 0, 0.2051], ["V", "6c", 0, 0, 0.4072], ["O", "6c", 0, 0, 0.3276], ["O", "18h", 0.161, 0.839, 0.5657]], "relaxed_in": "r²SCAN", "starting_structure": "a measured one from the Crystallography Open Database"}, "values": {"host_band_gap_eV": 5.38, "stable_charges": [1, 0], "further_charges_may_be_stable": true, "transition_levels": [{"charges": "+1/0", "above_valence_band_eV": 4.22, "below_conduction_band_eV": 1.16}]}, "ground_state": {"method": "r²SCAN", "program": "our DFT code", "energy_above_hull_meV_per_atom": 0, "magnetic_order": "none"}, "notes_on_the_results": {"notes": ["VASP then ran HSE06 on two of the defect's structures and on the perfect cell, with the atoms held. Those are the states that were stable in r²SCAN or might become so, and the hybrid hasn't tested any other charge. The valence-band top is the perfect cell's highest level, moved by r²SCAN's step from its k-point to the true top, and the gap of 5.4 eV is HSE06's by our DFT code.", "As the Fermi level rises through the gap, the defect's charge goes from +1 to 0. (+1/0) lies 4.22 eV above the valence-band top and 1.16 eV below the conduction-band bottom. No negative state was found to be stable in the gap (but no starting structure put a second electron into the first one's distortion).", "Counting from the valence-band top, the study from r²SCAN's energies, in the same gap, has (+1/0) at 4.20 eV. That study's energy at a charge of 0 isn't plain r²SCAN's, whose self-interaction tends to spread a carrier. The trapped electron's energy is taken from its orbital, as calculated in the same structure without that carrier.", "At a charge of +1, it has 10 O at 2.39 to 2.88 Å, where Ba had 10 O at 2.62 to 2.95 Å. At a charge of 0, with one unpaired electron and 87% of the atoms' spin on one V, it has 8 O at 2.39 to 2.92 Å, where Ba had 10 O at 2.62 to 2.95 Å, and lies 0.3 Å off the site.", "With self-interaction taken out, the study in r²SCAN traps an electron 1.18 eV from the conduction-band bottom, at a charge of 0. Methods can differ by half an eV or more on such a carrier, even on one structure."]}, "run_times": {"this_property": ["Our DFT code, r²SCAN single point (13 atoms, 4×4×4 k-mesh): 16 s on 4 vCPUs (Intel Xeon Platinum 8488C).", "Our DFT code, HSE06 single point with band energies (13 atoms, 25 k-points, bands at 3 k-points): 24 s on 16 vCPUs (AMD EPYC).", "Our DFT code, r²SCAN single point with band energies (13 atoms, 108 k-points, bands at 4 k-points): 6 s on 4 vCPUs (AMD EPYC).", "Our DFT code, r²SCAN DFPT Γ-point phonons, permittivity and Born charges with their ground state (13 atoms, 4×4×4 k-mesh, 4×4×4 k-mesh for the density and further k-points of its own for the field's response): 41 s on 4 vCPUs (AMD EPYC 9R45).", "pydefect, finite-size charge corrections, 18 runs: 2 to 3 s each on 4 vCPUs, summing to 38 s.", "Its runs, timed or not, include those on the perfect crystal, and the semilocal search for the defect's structures."]}}